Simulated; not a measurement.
{"formula": "AlReCl8", "space_group": "Cmcm", "property": "magnetic ground state among collinear orders", "method": {"name": "r²SCAN+rVV10", "program": "dft", "known_error": "On insulators without a U in our tests, it told rightly whether a magnet has a net moment or is an antiferromagnet in 124 of 135, missed measured ordered moments by 0.4 μB on average, and gave an order to 9 of 22 that really have none. Its competing phases and elements may have used any of our builds. Put on one zero, their energies agreed within 0.13 meV per atom in nine of ten, but about one magnetic run in fifty ended in another state."}, "notes": ["The moments are spins alone, and a site's is that within a sphere whose radius is about 0.4 of its atom's shortest bond. That holds only a third to three quarters of a 4d or 5d ion's spin.", "A label such as Cl2 counts that element's sites, in the structure's order.", "The values with spin–orbit coupling rest on a further run, with no atom moved and the spins started along c. All the others leave it out.", "The ground state's two gaps alone don't show whether spin–orbit coupling has inverted the bands.", "Without a U, the gap in r²SCAN+rVV10 of a compound with moments on an open d shell can be several times too narrow.", "The magnetic orders were compared without spin–orbit coupling, which is strong on Re, and can change which is lowest."], "caution": "Some of these results are doubtful; see the notes after them.", "structure": {"cell": {"a": 7.798, "b": 16.683, "c": 7.925}, "sites": [["Al", "4c", 0, 0.183, 0.25], ["Re", "4c", 0, 0.3875, 0.25], ["Cl", "8f", 0, 0.1164, 0.0263], ["Cl", "8f", 0, 0.3663, 0.5318], ["Cl", "8g", 0.2128, 0.272, 0.25], ["Cl", "8g", 0.2089, 0.4779, 0.25]], "relaxed_in": "r²SCAN+rVV10", "starting_structure": "a calculated one, made by putting other elements into a structure from the Materials Project or the Crystallography Open Database and relaxing it with the learned potential PET-OMat"}, "values": {"magnetic_order": "ferromagnetic", "kind_of_order_is_decided_in_this_method": false, "net_moment_μB_per_formula_unit": 2.0, "magnetisation_T": 0.09, "site_moments_μB": {"Re": 1.08, "Cl2": 0.03, "Cl4": 0.1}, "with_spin_orbit": {"sizes_of_spin_moments_μB": {"Re": 1.05}, "net_spin_moment_μB_per_formula_unit": 1.95}, "without_it_on_the_same_k_points": {"sizes_of_spin_moments_μB": {"Re": 1.08}, "net_spin_moment_μB_per_formula_unit": 2.0}, "list_of_orders": [{"order": "spins opposed in none of the Re–Re pairs at 5.46 Å and half at 7.21 Å", "energy_meV_per_magnetic_atom": -0.1}, {"order": "parallel spins", "energy_meV_per_magnetic_atom": 0}, {"order": "spins opposed in none of the Re–Re pairs at 5.46 Å and all at 7.21 Å", "energy_meV_per_magnetic_atom": 0.1}, {"order": "spins opposed in 1/4 of the Re–Re pairs at 5.46 Å and 1/4 at 7.21 Å", "energy_meV_per_magnetic_atom": 3.1}, {"order": "spins opposed in all of the Re–Re pairs at 5.46 Å and half at 7.21 Å", "energy_meV_per_magnetic_atom": 13.8}]}, "ground_state": {"method": "r²SCAN+rVV10", "program": "dft", "energy_above_hull_meV_per_atom": 29}, "notes_on_the_results": {"notes": ["By their coarse meshes of k-points, the list's energies can be several meV off.", "The magnetic order is undecided, since the lowest states are too close to rank with confidence. One of them has opposed spins and no net moment, and the values are for another.", "No state is clearly lower than this one, of those found from 14 collinear starts. The list's distances and energies, per Re, are from rougher runs with fewer k-points, on the structure relaxed from parallel spins. With the full k-points, and relaxed only where that promised a gain, the best other state lies 0.1 meV per Re lower. That is so slight that parallel spins are shown by convention. The list leaves out further states, from +6.2 up."]}}